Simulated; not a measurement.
{"material": "amorphous Y₀.₈La₀.₂O₁.₅ on 4H-SiC", "family": "amorphous insulators on GaN and silicon carbide", "design": {"channel": "4H-SiC", "host": "Y", "guest": "La", "share": 0.2, "nitrogen": 0}, "what": "one cell of amorphous Y₀.₈La₀.₂O₁.₅", "formula": "La8Y32O60", "method": "Quenched from the melt with the learned potential PET-MAD, which also gave the vibrations, and relaxed with its cell in r²SCAN (our DFT code). The gap with vibrations is from one snapshot, so its difference from the gap at rest is noisy. A gap is at Γ. It passes over one filled level for every 20 anions, and up to as many empty ones that are spread over fewer than ten atoms. The optical permittivity is from r²SCAN in VASP.", "check_against_measurements": {"summary": "Barriers for holes were compared with 18 photoemission values from three groups, mostly of simple oxides on GaN. A change of insulator within one group's values was 0.63 eV off, against 1.03 eV for predicting no change, but among the metal oxides alone it was hardly better than predicting no change. Barriers for electrons failed the same check (1.6 eV off, no better than no change), and oxynitrides, the interface's own dipole and the other properties are unchecked.", "properties": {"barrier for holes": {"bar": "missed, with an error in a change of 0.63 eV, where 0.5 was allowed and predicting no change gives 1.03", "least_change_taken_as_resolved": "0.65 eV"}}, "failed": {"barrier for electrons": "an error in a change of 1.63 eV, against a bar of 0.50 and 1.60 for predicting no change"}}, "known_limit": "Against 12 measured cases on GaN and SiC, ten of this method's conduction edges were within about 0.8 eV, as often high as low. MgO's was about 3 eV too low, and that of an oxide of Al and Ti 1.5 eV too high. So a change in the barrier for electrons between insulators was no better than predicting none.", "caveats": ["By our own rule, a cell is partly crystallised if its cations' strongest Bragg peak is over half a perfect crystal's. Glassy ones have 0.15 to 0.4 of it, and some lie between.", "The hybrid's gaps of these glasses can miss those of real films by about 2 eV either way. Silica's is 9.9 eV against a measured 8.9 (Afanas'ev and Stesmans, 2000), and MgO's barriers on GaN are 2.3 eV for holes and 0.1 for electrons, against a measured 1.2 and 2.8 (Supardan and colleagues, 2019)."], "quench_ps": 13.8, "partly_crystallised": false, "density_g_cm3": 5.278, "optical_permittivity_zz": 3.931, "gap_ev": {"r2scan": 4.17, "hse06": 5.152, "dielectric_dependent_pbe0": 5.925, "dielectric_dependent_pbe0_with_vibrations": 5.689}, "cations": {"La": {"anions_around": 6.5, "median_bond_angstrom": 2.482}, "Y": {"anions_around": 5.906, "median_bond_angstrom": 2.275}}, "largest_force_left_ev_angstrom": 0.041, "structure_from_learned_potential": {"lattice_angstrom": [[11.571, 0.0, 0.0], [0.0, 11.571, 0.0], [0.0, 0.0, 11.571]], "sites_fractional": [["La", 0.0109, 0.526, 0.3894], ["O", 0.9079, 0.8936, 0.4072], ["O", 0.7351, 0.6752, 0.6563], ["Y", 0.3215, 0.9154, 0.6133], ["Y", 0.2969, 0.6395, 0.2669], ["Y", 0.586, 0.3273, 0.4383], ["Y", 0.1565, 0.3408, 0.1283], ["Y", 0.8444, 0.8135, 0.5842], ["O", 0.385, 0.7541, 0.4179], ["O", 0.0018, 0.6924, 0.2623], ["O", 0.4256, 0.8243, 0.947], ["Y", 0.7331, 0.5464, 0.0035], ["O", 0.0833, 0.428, 0.9659], ["Y", 0.0527, 0.0232, 0.6687], ["O", 0.713, 0.4185, 0.5944], ["Y", 0.6918, 0.5794, 0.4921], ["Y", 0.8704, 0.7936, 0.9309], ["O", 0.2613, 0.0113, 0.0214], ["La", 0.242, 0.8051, 0.0184], ["Y", 0.8343, 0.5217, 0.7289], ["O", 0.0945, 0.3489, 0.305], ["O", 0.2526, 0.6208, 0.888], ["Y", 0.8193, 0.2587, 0.6153], ["O", 0.1768, 0.2568, 0.5184], ["Y", 0.5809, 0.0646, 0.6228], ["La", 0.4399, 0.0287, 0.8972], ["O", 0.593, 0.2458, 0.2508], ["O", 0.7915, 0.7122, 0.0994], ["Y", 0.8219, 0.7667, 0.2847], ["La", 0.9201, 0.3131, 0.9312], ["La", 0.1043, 0.8637, 0.3733], ["O", 0.4846, 0.6486, 0.7275], ["Y", 0.2858, 0.3545, 0.3783], ["O", 0.0029, 0.8434, 0.6806], ["La", 0.3656, 0.5954, 0.5745], ["Y", 0.7646, 0.3315, 0.2064], ["O", 0.5175, 0.5184, 0.4498], ["Y", 0.0858, 0.3865, 0.6398], ["O", 0.5321, 0.1959, 0.9994], ["O", 0.9267, 0.1066, 0.5468], ["Y", 0.3142, 0.2331, 0.6472], ["O", 0.2138, 0.5391, 0.4211], ["O", 0.682, 0.1767, 0.5028], ["O", 0.167, 0.2709, 0.7764], ["O", 0.7783, 0.8849, 0.789], ["Y", 0.1086, 0.6978, 0.7554], ["Y", 0.0356, 0.1994, 0.4066], ["O", 0.4485, 0.4316, 0.9197], ["O", 0.4168, 0.2875, 0.4971], ["O", 0.7894, 0.1803, 0.0582], ["O", 0.6174, 0.4444, 0.1139], ["O", 0.6292, 0.6912, 0.9257], ["Y", 0.7869, 0.0419, 0.4108], ["O", 0.0178, 0.5651, 0.6566], ["O", 0.8567, 0.6643, 0.451], ["Y", 0.1595, 0.1378, 0.9097], ["Y", 0.9426, 0.0778, 0.1477], ["O", 0.9278, 0.3536, 0.7384], ["O", 0.2496, 0.7476, 0.6482], ["O", 0.8853, 0.6056, 0.8893], ["O", 0.47, 0.1829, 0.7445], ["O", 0.2415, 0.0385, 0.7501], ["O", 0.0597, 0.768, 0.9367], ["O", 0.625, 0.9776, 0.9812], ["O", 0.4484, 0.0032, 0.5002], ["O", 0.2802, 0.4334, 0.6765], ["Y", 0.4468, 0.3287, 0.1072], ["O", 0.2809, 0.2794, 0.9963], ["Y", 0.5238, 0.8768, 0.381], ["La", 0.5852, 0.8119, 0.0906], ["O", 0.1679, 0.979, 0.5189], ["Y", 0.5823, 0.3015, 0.8474], ["O", 0.7111, 0.1698, 0.7607], ["Y", 0.5567, 0.5521, 0.2586], ["O", 0.8749, 0.4439, 0.0979], ["O", 0.7161, 0.4536, 0.3409], ["O", 0.8679, 0.1782, 0.2956], ["Y", 0.2874, 0.0423, 0.2059], ["O", 0.0493, 0.1992, 0.0579], ["O", 0.6386, 0.7157, 0.3267], ["Y", 0.4433, 0.6235, 0.9079], ["O", 0.2354, 0.8309, 0.2169], ["O", 0.4931, 0.9308, 0.7279], ["O", 0.3931, 0.4553, 0.2495], ["O", 0.1773, 0.5403, 0.1594], ["Y", 0.6235, 0.0903, 0.1438], ["O", 0.7115, 0.9519, 0.2568], ["O", 0.4711, 0.9728, 0.2097], ["La", 0.0179, 0.5976, 0.0677], ["O", 0.0967, 0.0443, 0.2732], ["O", 0.9545, 0.3542, 0.4997], ["Y", 0.2536, 0.4219, 0.8707], ["O", 0.6848, 0.919, 0.5305], ["O", 0.9785, 0.102, 0.8339], ["O", 0.733, 0.4167, 0.8662], ["Y", 0.6109, 0.7839, 0.7583], ["O", 0.3041, 0.2305, 0.2264], ["O", 0.8854, 0.95, 0.0288], ["Y", 0.7899, 0.0504, 0.8893], ["O", 0.446, 0.6674, 0.1365]]}, "structure_after_r2scan": {"lattice_angstrom": [[11.627, 0.203, 0.154], [0.203, 11.605, -0.16], [0.154, -0.16, 11.471]], "sites_fractional": [["La", 0.0025, 0.5308, 0.4044], ["O", 0.9096, 0.89, 0.4024], ["O", 0.7303, 0.6752, 0.6627], ["Y", 0.3331, 0.905, 0.613], ["Y", 0.2848, 0.6232, 0.2396], ["Y", 0.5828, 0.3278, 0.4451], ["Y", 0.1491, 0.3279, 0.1274], ["Y", 0.8366, 0.8096, 0.5835], ["O", 0.4102, 0.787, 0.4731], ["O", 0.0057, 0.685, 0.2633], ["O", 0.429, 0.8242, 0.9451], ["Y", 0.7372, 0.5433, 0.0111], ["O", 0.0817, 0.4143, 0.9571], ["Y", 0.0558, 0.009, 0.6616], ["O", 0.7064, 0.4162, 0.6007], ["Y", 0.6831, 0.576, 0.5032], ["Y", 0.8631, 0.7857, 0.9277], ["O", 0.2646, 0.0232, 0.0165], ["La", 0.2297, 0.8176, 0.9916], ["Y", 0.8265, 0.5175, 0.7291], ["O", 0.0943, 0.3531, 0.3097], ["O", 0.2606, 0.621, 0.935], ["Y", 0.824, 0.2564, 0.6155], ["O", 0.1814, 0.2592, 0.5133], ["Y", 0.5938, 0.065, 0.6353], ["La", 0.4445, 0.0318, 0.9013], ["O", 0.5957, 0.2454, 0.2587], ["O", 0.8038, 0.7096, 0.0977], ["Y", 0.8202, 0.7675, 0.2818], ["La", 0.915, 0.3081, 0.9305], ["La", 0.105, 0.8623, 0.3662], ["O", 0.4834, 0.6413, 0.7379], ["Y", 0.281, 0.3644, 0.377], ["O", 0.0014, 0.8331, 0.6594], ["La", 0.3607, 0.6044, 0.5833], ["Y", 0.7646, 0.33, 0.2097], ["O", 0.5141, 0.53, 0.4539], ["Y", 0.0892, 0.3844, 0.6424], ["O", 0.5371, 0.1954, 0.0005], ["O", 0.9323, 0.1025, 0.5431], ["Y", 0.3246, 0.189, 0.6179], ["O", 0.2156, 0.5544, 0.4146], ["O", 0.6839, 0.1782, 0.5079], ["O", 0.2039, 0.2776, 0.7577], ["O", 0.7753, 0.8833, 0.7822], ["Y", 0.0981, 0.6775, 0.738], ["Y", 0.0383, 0.2021, 0.4043], ["O", 0.448, 0.4274, 0.9247], ["O", 0.4084, 0.3165, 0.5087], ["O", 0.7913, 0.1736, 0.0585], ["O", 0.6213, 0.4404, 0.1175], ["O", 0.6347, 0.6872, 0.9353], ["Y", 0.7945, 0.0455, 0.4079], ["O", 0.9897, 0.5645, 0.6248], ["O", 0.8351, 0.6661, 0.4421], ["Y", 0.1671, 0.1488, 0.8934], ["Y", 0.946, 0.0733, 0.1417], ["O", 0.9313, 0.3527, 0.7388], ["O", 0.2461, 0.7559, 0.6719], ["O", 0.8862, 0.5954, 0.8876], ["O", 0.4719, 0.1847, 0.7439], ["O", 0.2407, 0.0348, 0.7469], ["O", 0.0518, 0.7538, 0.9201], ["O", 0.6298, 0.9719, 0.9823], ["O", 0.444, 0.0403, 0.5203], ["O", 0.213, 0.5125, 0.705], ["Y", 0.4428, 0.3301, 0.1061], ["O", 0.2831, 0.2776, 0.9945], ["Y", 0.5333, 0.8957, 0.3931], ["La", 0.5762, 0.8127, 0.1015], ["O", 0.1807, 0.9749, 0.5135], ["Y", 0.5829, 0.3007, 0.8473], ["O", 0.7162, 0.1671, 0.7628], ["Y", 0.5561, 0.554, 0.2637], ["O", 0.8772, 0.4406, 0.1023], ["O", 0.7106, 0.4508, 0.3484], ["O", 0.8729, 0.1789, 0.2945], ["Y", 0.2877, 0.0448, 0.2027], ["O", 0.0473, 0.1919, 0.051], ["O", 0.6261, 0.7318, 0.3039], ["Y", 0.4476, 0.6182, 0.9277], ["O", 0.2326, 0.8164, 0.2005], ["O", 0.4978, 0.9302, 0.7274], ["O", 0.397, 0.4568, 0.2533], ["O", 0.1801, 0.5139, 0.1493], ["Y", 0.6276, 0.0912, 0.1448], ["O", 0.7188, 0.9583, 0.2536], ["O", 0.4715, 0.9777, 0.2168], ["La", 0.0223, 0.5916, 0.0616], ["O", 0.0995, 0.0435, 0.2678], ["O", 0.9513, 0.3485, 0.5021], ["Y", 0.2557, 0.4275, 0.8751], ["O", 0.6836, 0.9234, 0.5181], ["O", 0.9843, 0.1078, 0.823], ["O", 0.7312, 0.4137, 0.8696], ["Y", 0.6015, 0.7792, 0.7742], ["O", 0.3037, 0.2316, 0.2261], ["O", 0.897, 0.9464, 0.016], ["Y", 0.7953, 0.0462, 0.8874], ["O", 0.4518, 0.6557, 0.133]]}, "run_times": ["r²SCAN and HSE06 on the channel's crystal in our DFT code (8 atoms): 8 s on 16 vCPUs (Intel Xeon).", "melt, quench and vibrations of the glass with PET-MAD, 6 runs (100 atoms): 1,432 to 2,539 s each on 4 vCPUs (AMD EPYC).", "r²SCAN relaxation of the glass in our DFT code, 6 runs (100 atoms): 116 to 353 s each on 16 vCPUs (AMD EPYC, Intel Xeon).", "levels of the glass in our DFT code, once with HSE06 and twice with dielectric-dependent PBE0, 6 runs (100 atoms): 245 to 661 s each on 16 vCPUs (AMD EPYC, Intel Xeon).", "melt and quench of the insulator on the channel with PET-MAD, 10 runs (270 atoms): 729 to 1,856 s each on 16 vCPUs (AMD EPYC, Intel Xeon).", "r²SCAN relaxation of the stack in our DFT code, 10 runs (366 atoms): 270 to 1,092 s each on 16 vCPUs (Intel Xeon)."]}